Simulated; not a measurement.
{"property": "formation energy and charge levels of a defect in a 2D semiconductor or insulator", "host": "monolayer WTe₂ (2H)", "formula": "WTe2", "defect": "Hf on a site of W", "symbol": "Hf_W", "series": ["Atoms on a site of W, in monolayer WTe₂, with what is put in changing", "Monolayers with Hf on the site of a cation, with the host changing"], "method": "Plane-wave PAW DFT in our DFT code, on a free-standing monolayer that repeats only in its plane, with no symmetry and no vibrations. r²SCAN+rVV10 made 63 rough relaxations in a cell of 36 sites at one k-point, from different sites, remade bonds, random moves and net spins, and from the lowest neutral shapes among 120 relaxations in a learned potential. The search had no starts from the learned potential PET-MAD. In 3,051 other cases its starts gave a neutral form over 0.1 eV (4% of a typical gap) below the other first starts' in 1.0%, and such a form of another defect in 2.4%. That test covered only neutral states. r²SCAN+rVV10 relaxed the lowest few at each charge in the main cell of 108 sites at Γ, and HSE06, which has no dispersion here, relaxed the lowest few of those, and each charge's shape at the next. r²SCAN+rVV10 also tried HSE06's lowest. rev-vdW-DF2 relaxed only r²SCAN+rVV10's lowest, or failing that HSE06's. Each of these three functionals has its own lattice, which is held. Forces were brought under 0.025 eV/Å. The charges from −2 to +2 were tried. The screened hybrid is a single point on HSE06's structure. It is r²SCAN with a share of exact exchange that follows the sheet's calculated screening, from 5% at short range to 100% at long range. Spin–orbit coupling is only in the values that name it, which are single points with any moment along the normal. Each listed charge's lowest state in the main cell was tested by our DFT code's search for lower electronic states. A charged cell is corrected to a lone defect by our own form of the dielectric-slab correction (after Komsa and others, Phys. Rev. X 4, 031044), with r²SCAN+rVV10's static polarisabilities and the far atoms' potentials.", "lab_check_and_known_error": "This kind missed its lab check for levels, sites and ionisation energies, and passed it for the type of doping. The levels were measured by tunnelling in Mo and W dichalcogenides on substrates, while these sheets are free, and are themselves uncertain by 0.1 to 0.35 eV. With spin–orbit shifts added, HSE06's one-electron levels missed 21 measured depths by 0.30 eV on average (14% of the gap, against a mark of 10%), mostly by being shallower, and ordered 87% of clearly different pairs rightly. Its charge transition levels missed 12 by 0.29 eV (15%), the screened hybrid's by 0.27 (14%), and both ordered only 55% rightly. HSE06 had the measured type of doping in 24 of 26 cases, and the site, shape or spin in 10 of 14, some of them measured on thicker crystals, and two hosts' ionisation energies missed by 3% on average. Before doubtful measurements were set aside those were 25 of 29, 10 of 15 and, for three hosts, 6%. No formation energy was checked against a measurement. In r²SCAN+rVV10, and mostly in Mo and W dichalcogenides, a cell about twice as large moved formation energies and levels by 0.02 eV on average (under 1% of the mean energy or gap), though a shallow carrier's can move by 0.2. In that functional VASP repeated 49 formation energies to 0.02 eV on average (0.7% of their mean size), and 99 levels to under 0.01 eV (0.3% of the gap). In 59 cases from across this kind, a search with three times the starts found an HSE06 state that was over 0.1 eV lower (4% of a typical gap) at 10 of 195 charges, by up to 0.85 eV, though at none in a Mo or W dichalcogenide.", "definitions": "A defect counts as named while its guests stay near their sites and no other atom leaves its own by most of a bond. Other defects of the same atoms, such as swaps, weren't searched in full. Charge transition levels are thermodynamic, between the lowest shapes and spins found at each charge, and include the weakly screened energy of charging a sheet in vacuum. Of the band gaps, only the screened hybrid's and G₀W₀'s have that energy too, so a level just beyond another method's edge (a negative depth) can be inside a free sheet's gap. The screened hybrid's depths can be a few tenths of an eV too large, as its gap is mostly wider than G₀W₀'s and lacks spin–orbit coupling. A substrate or a dielectric would narrow the gap, and make donors and acceptors shallower. A carrier spreads over the cell if its mean weight on the outer half of the atoms is over 60% of that on all. A charge that is only such a carrier isn't counted, and a method that doesn't hold a charge has no value for its levels. A defect that is positive at mid-gap acts as a donor, and one that is negative as an acceptor, while a neutral one may still be a deep trap. There two charges are given where a level lies within 0.1 eV, and a neutral defect's spread carrier counts as given up. The screening length is 2π times the in-plane polarisability. One-electron levels are Kohn–Sham eigenvalues above that method's valence band, aligned by the far atoms with no charge correction. They're among the ten bands on either side of the last filled one, less those that spread over the cell. Without spin or spin–orbit coupling each holds two electrons. HSE06's solid reservoirs have r²SCAN+rVV10's cells, which are scaled to its own minimum unless they hold layers, chains or molecules. In a limit that is rich in one of the host's elements, the monolayer sets the other's, and no further compound is considered. A method in which the monolayer is unstable against its elements has no such limits. Heights count from the bent sheet, and nearest atoms are in Å from the defect's middle, with z along the normal. Moments are Hirshfeld's. A small v is a vacancy.", "notes": ["This semiconducting 2H form of WTe₂ is metastable. In r²SCAN+rVV10 the 1T′ monolayer is 0.12 eV lower for each formula unit.", "Hf_W(+1) is counted, in r²SCAN+rVV10 and the runs that start from it, with a net spin of 1 μB.", "Hf_W(+1) has another spin within 0.05 eV in HSE06, so its spin is undecided.", "Hf_W(0) has another spin within 0.05 eV in HSE06, so its spin is undecided.", "Hf_W(0) ended with other moments in r²SCAN+rVV10 with spin–orbit coupling than it started with.", "At the charge +2, HSE06 didn't hold a further hole at the defect.", "In the screened hybrid the charge +1 is stable over less than 0.15 eV, which is within the method's error."], "host_values": {"lattice_constants_Å": {"HSE06": [3.52], "r²SCAN+rVV10": [3.538], "rev-vdW-DF2": [3.541]}, "bonds_in_HSE06_Å": {"W–Te": [2.71]}, "band_gap_eV": {"HSE06": 1.53, "screened hybrid": 1.9, "r²SCAN+rVV10": 1.18, "rev-vdW-DF2": 1.1, "r²SCAN+rVV10 with spin–orbit coupling": 0.86, "G₀W₀ from r²SCAN, on HSE06's structure": 1.71}, "valence_band_from_the_vacuum_eV": {"HSE06": -5.0, "screened hybrid": -5.2, "r²SCAN+rVV10": -4.88, "rev-vdW-DF2": -4.9, "r²SCAN+rVV10 with spin–orbit coupling": -4.59}, "static_screening_length_in_r²SCAN+rVV10_Å": 61.4, "carriers_trapped_by_the_perfect_sheet": {"about": "In the same cells and methods, the sheet with no defect was searched for a pair of holes or of electrons that traps itself, from joined atoms and broken bonds, and in HSE06 for a single carrier, from a few distortions. A positive depth means that they are lower trapped than in the band, and a negative one that the state is metastable. No barrier to trapping was calculated, and none of this was checked against a measurement.", "states": [{"carriers": "an electron", "structure_in_HSE06": "No bond is made or broken. The largest moment is 0.49 μB, on W.", "transition": "(0/-1)", "below_the_conduction_band_eV": {"HSE06": -0.28, "screened hybrid": -0.08}}]}, "formation_energy_eV_per_formula_unit": {"HSE06": -0.39, "r²SCAN+rVV10": 0.01, "rev-vdW-DF2": 0.06}}, "formation_energy_when_neutral_eV": {"from hcp Hf and bcc W": {"HSE06": -1.29, "r²SCAN+rVV10": -1.42, "rev-vdW-DF2": -1.14}, "on the two limits": "They are lower bounds, since a guest's own compounds with the host's elements may form first, which can raise them by several eV.", "W-rich, with Hf from hcp Hf": {"HSE06": -1.29}, "Te-rich, with Hf from hcp Hf": {"HSE06": -1.68}}, "charge_with_the_Fermi_level_at_mid_gap": {"HSE06": "-1", "screened hybrid": "-1", "r²SCAN+rVV10": "-1", "rev-vdW-DF2": "-1"}, "charges_stable_within_the_gap": {"HSE06": [0, -1, -2], "screened hybrid": [1, 0, -1, -2]}, "charge_transition_levels": [{"transition": "(+1/0)", "caution": "Some of these results are doubtful; see the notes after them.", "from_the_vacuum_eV": {"HSE06": -5.08, "screened hybrid": -5.06, "r²SCAN+rVV10": -5.05, "rev-vdW-DF2": -5.06}, "above_the_valence_band_eV": {"HSE06": -0.08, "screened hybrid": 0.14, "r²SCAN+rVV10": -0.17, "rev-vdW-DF2": -0.16}, "below_the_conduction_band_eV": {"HSE06": 1.61, "screened hybrid": 1.76, "r²SCAN+rVV10": 1.34, "rev-vdW-DF2": 1.26}, "notes_on_the_results": {"caution": ["At the charge +1, r²SCAN+rVV10 has another shape or spin than HSE06, and rev-vdW-DF2 starts from that."]}}, {"transition": "(0/-1)", "from_the_vacuum_eV": {"HSE06": -4.44, "screened hybrid": -4.43, "r²SCAN+rVV10": -4.44, "rev-vdW-DF2": -4.49, "r²SCAN+rVV10 with spin–orbit coupling": -4.24}, "above_the_valence_band_eV": {"HSE06": 0.56, "screened hybrid": 0.77, "r²SCAN+rVV10": 0.43, "rev-vdW-DF2": 0.4, "r²SCAN+rVV10 with spin–orbit coupling": 0.35}, "below_the_conduction_band_eV": {"HSE06": 0.97, "screened hybrid": 1.13, "r²SCAN+rVV10": 0.74, "rev-vdW-DF2": 0.69, "r²SCAN+rVV10 with spin–orbit coupling": 0.51}}, {"transition": "(-1/-2)", "from_the_vacuum_eV": {"HSE06": -3.74, "screened hybrid": -3.73, "r²SCAN+rVV10": -3.75, "rev-vdW-DF2": -3.81, "r²SCAN+rVV10 with spin–orbit coupling": -3.64}, "above_the_valence_band_eV": {"HSE06": 1.26, "screened hybrid": 1.47, "r²SCAN+rVV10": 1.13, "rev-vdW-DF2": 1.09, "r²SCAN+rVV10 with spin–orbit coupling": 0.95}, "below_the_conduction_band_eV": {"HSE06": 0.27, "screened hybrid": 0.43, "r²SCAN+rVV10": 0.05, "rev-vdW-DF2": 0.01, "r²SCAN+rVV10 with spin–orbit coupling": -0.1}}], "agreement_of_the_methods": "HSE06, r²SCAN+rVV10 and rev-vdW-DF2 agree on the sign of the formation energy from the elements, and span 0.28 eV, or 20% of the largest. HSE06, screened hybrid, r²SCAN+rVV10 and rev-vdW-DF2 agree on its charge at mid-gap. From the vacuum, the 4 functionals' (+1/0) levels span 0.03 eV, or 2% of HSE06's gap. From the vacuum, the 4 functionals' (0/-1) levels span 0.06 eV, or 4% of HSE06's gap. From the vacuum, the 4 functionals' (-1/-2) levels span 0.08 eV, or 5% of HSE06's gap.", "states": [{"charge": 1, "method": "HSE06", "net_spin_μB": 3, "structure": "One Hf lies on a site of W, with 6 Te at 2.83 Å and 6 W at 3.65 Å.", "largest_moments_μB": ["W 0.34", "W 0.34", "W 0.34", "W 0.34", "W 0.34", "W 0.34", "Hf 0.25"], "Bader_charges_e": ["Hf +1.70"], "one_electron_levels_in_the_gap_eV": {"HSE06": ["1.19: up, empty, 77% on W, 23% on Te", "0.45: down, empty, 56% on W, 32% on Te, 12% on Hf", "0.50 (×2): down, empty, 63% on W, 30% on Te, 7% on Hf"]}, "charge_correction_eV": 0.63, "nearest_atoms": ["Hf 0.00 0.00 0.00", "Te 0.00 2.17 -1.81", "Te 1.87 -1.08 -1.81", "Te -1.87 -1.08 -1.81", "Te 1.87 -1.08 1.82", "Te -1.88 -1.08 1.82", "Te 0.00 2.17 1.82", "W 3.65 -0.05 0.00", "W 1.87 -3.14 0.00", "W -3.65 -0.05 0.00", "W -1.78 3.19 0.00", "W 1.78 3.19 0.00", "W -1.87 -3.14 0.00"], "next_states_found": [{"higher_by_eV": {"HSE06": 0.01}, "net_spin_μB": 1, "structure": "One Hf lies on a site of W, with 6 Te at 2.82 Å and 6 W at 3.65 Å. Its moments are opposed (a broken-symmetry state), so this isn't a true gap between multiplets."}, {"higher_by_eV": {"HSE06": 0.08}, "net_spin_μB": 1, "structure": "One Hf lies 0.08 Å sideways from a site of W, with 6 Te at 2.79 (×2), 2.82 (×2) and 2.86 (×2) Å and 6 W at 3.47, 3.51, 3.60, 3.70, 3.73 and 3.79 Å."}]}, {"charge": 0, "method": "HSE06", "net_spin_μB": 2, "structure": "One Hf lies 0.06 Å sideways from a site of W, with 6 Te at 2.81 (×4) and 2.85 (×2) Å and 6 W at 3.52 (×2), 3.64 (×2) and 3.70 (×2) Å.", "largest_moments_μB": ["W 0.38", "W 0.37", "W 0.34", "W 0.34", "Hf 0.16", "W 0.06", "W 0.06"], "Bader_charges_e": ["Hf +1.68"], "one_electron_levels_in_the_gap_eV": {"HSE06": ["1.31: up, empty, 74% on W, 25% on Te", "0.54: down, empty, 59% on W, 31% on Te, 10% on Hf", "0.62: down, empty, 62% on W, 31% on Te, 7% on Hf"], "r²SCAN+rVV10 with spin–orbit coupling": ["0.13 (×2): empty"]}, "nearest_atoms": ["Hf 0.00 0.00 0.00", "Te -1.91 -1.10 -1.80", "Te -1.91 -1.10 1.80", "Te 1.81 -1.10 1.84", "Te 1.81 -1.10 -1.84", "Te -0.05 2.12 1.84", "Te -0.05 2.12 -1.84", "W 3.52 0.00 0.00", "W 1.76 3.05 0.00", "W 1.84 -3.14 0.00", "W -1.80 3.16 0.00", "W -1.93 -3.16 0.00", "W -3.70 -0.09 0.00"], "next_states_found": [{"higher_by_eV": {"HSE06": 0.01}, "net_spin_μB": 0, "structure": "One Hf lies on a site of W, with 6 Te at 2.81 (×4) and 2.84 (×2) Å and 6 W at 3.52 (×2), 3.63 (×2) and 3.70 (×2) Å. Its moments are opposed (a broken-symmetry state), so this isn't a true gap between multiplets."}, {"higher_by_eV": {"HSE06": 0.07}, "net_spin_μB": 0, "structure": "One Hf lies 0.11 Å sideways from a site of W, with 6 Te at 2.77 (×2) and 2.84 (×4) Å and 6 W at 3.44 (×2), 3.57 (×2) and 3.76 (×2) Å."}]}, {"charge": -1, "method": "HSE06", "net_spin_μB": 1, "structure": "One Hf lies 0.06 Å sideways from a site of W, with 6 Te at 2.79 (×2) and 2.83 (×4) Å and 6 W at 3.51 (×2), 3.58 (×2) and 3.69 (×2) Å.", "largest_moments_μB": ["W 0.36", "W 0.36", "Hf 0.07"], "Bader_charges_e": ["Hf +1.66"], "one_electron_levels_in_the_gap_eV": {"HSE06": ["0.12: up, filled, 65% on W, 31% on Te", "0.02: down, filled, 62% on W, 30% on Te, 8% on Hf", "0.70: down, empty, 59% on W, 32% on Te, 8% on Hf"], "r²SCAN+rVV10 with spin–orbit coupling": ["0.21: empty"]}, "charge_correction_eV": 0.68, "nearest_atoms": ["Hf 0.00 0.00 0.01", "Te 1.80 -1.04 1.87", "Te 1.80 -1.04 -1.86", "Te -0.05 2.16 -1.82", "Te -1.90 -1.04 -1.82", "Te -0.05 2.16 1.83", "Te -1.90 -1.04 1.83", "W 1.73 -3.05 0.00", "W 3.51 0.03 0.00", "W 1.75 3.12 0.00", "W -1.82 -3.07 0.00", "W -1.79 3.23 0.00", "W -3.69 -0.07 0.00"]}, {"charge": -2, "method": "HSE06", "net_spin_μB": 0, "structure": "One Hf lies on a site of W, with 6 Te at 2.81 Å and 6 W at 3.58 Å.", "Bader_charges_e": ["Hf +1.65"], "one_electron_levels_in_the_gap_eV": {"HSE06": ["0.07: filled, 56% on W, 33% on Te, 11% on Hf", "0.23 (×2): filled, 64% on W, 30% on Te, 6% on Hf"], "r²SCAN+rVV10 with spin–orbit coupling": ["0.18 (×2): filled"]}, "charge_correction_eV": 2.7, "nearest_atoms": ["Hf 0.00 0.00 0.00", "Te 1.84 -1.06 1.84", "Te 0.00 2.13 1.84", "Te 0.00 2.13 -1.84", "Te 1.84 -1.06 -1.84", "Te -1.84 -1.06 1.84", "Te -1.84 -1.06 -1.85", "W -1.77 3.11 0.00", "W 1.77 3.11 0.00", "W -1.80 -3.09 0.00", "W -3.58 -0.02 0.00", "W 1.81 -3.09 0.00", "W 3.58 -0.02 0.00"]}], "run_times": ["r²SCAN+rVV10 single point in our DFT code (36 atoms): 15 s on 4 vCPUs (AMD EPYC).", "r²SCAN+rVV10 rough relaxations of the search, up to eight in turn, in our DFT code, 16 runs (36 atoms): 58 to 1,013 s each on 4 vCPUs (AMD EPYC 9755).", "relaxations with a learned potential, and not DFT (36 atoms): 6 s on one shared H100.", "r²SCAN+rVV10 single point in our DFT code, 6 runs (108 atoms): 45 to 201 s each on 16 vCPUs (AMD EPYC, AMD EPYC 9755, Intel Xeon 6975P-C).", "r²SCAN+rVV10 relaxation in our DFT code, 9 runs (108 atoms): 111 to 347 s each on 16 vCPUs (AMD EPYC 9755, Intel Xeon 6975P-C).", "HSE06 single point in our DFT code (108 atoms): 13 s on one H100.", "HSE06 relaxation in our DFT code, 14 runs (108 atoms): 13 to 62 s each on one H100.", "HSE06 search for a lower electronic state in our DFT code, 4 runs (108 atoms): 49 to 60 s each on one H100.", "r²SCAN+rVV10 search for a lower electronic state in our DFT code, 5 runs (108 atoms): 506 to 1,211 s each on 16 vCPUs (AMD EPYC 9755, Intel Xeon 6975P-C).", "screened hybrid single point in our DFT code (108 atoms): 33 s on one H200.", "screened hybrid single point with a search for a lower electronic state in our DFT code, 4 runs (108 atoms): 56 to 141 s each on one H100.", "rev-vdW-DF2 single point in our DFT code (108 atoms): 26 s on 16 vCPUs (AMD EPYC).", "rev-vdW-DF2 relaxation with a search for a lower electronic state in our DFT code, 4 runs (108 atoms): 139 to 535 s each on 16 vCPUs (AMD EPYC 9755, Intel Xeon 6975P-C).", "r²SCAN+rVV10 spin–orbit single point in our DFT code (108 atoms): 17 s on one H200.", "r²SCAN+rVV10 spin–orbit single point with a search for a lower electronic state in our DFT code, 4 runs (108 atoms): 25 to 74 s each on one H100."]}